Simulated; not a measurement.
{"formula": "Sr4Ca3Ag2", "space_group": "C2/m", "property": "electric field gradients and quadrupole couplings", "method": {"name": "r²SCAN", "program": "dft", "known_error": "In our tests on 74 crystals, 83 quadrupole couplings of various elements lay typically 10% from the measured ones, and within 25% four times in five, though small ones can be far off."}, "notes": ["The gradients are for atoms at rest. Vzz is the tensor's principal value of largest size. A coupling is the size of eQVzz/h, for the isotope's tabulated quadrupole moment Q (Stone, IAEA, INDC(NDS)-0833, 2021). A site's number counts its element's sites in the structure's order."], "caution": "Some of these results are doubtful; see the notes after them.", "structure": {"cell": {"a": 19.003, "b": 4.271, "c": 10.174, "beta": 115.29}, "sites": [["Sr", "4i", 0.2314, 0, 0.1512], ["Sr", "4i", 0.3732, 0, 0.6148], ["Ca", "2a", 0, 0, 0], ["Ca", "4i", 0.0724, 0, 0.6968], ["Ag", "4i", 0.3954, 0, 0.0658]], "relaxed_in": "r²SCAN", "starting_structure": "a calculated one from the Alexandria database"}, "values": {"sites": {"Sr1": {"Vzz_1e21_V_per_m2": 1.85, "asymmetry": 0.79, "isotope": "87Sr", "quadrupole_coupling_size_MHz": 13.7, "highest_NQR_line_MHz": 2.16}, "Sr2": {"Vzz_1e21_V_per_m2": 0.59, "asymmetry": 0.57, "isotope": "87Sr", "quadrupole_coupling_size_MHz": 4.33, "highest_NQR_line_MHz": 0.702}, "Ca1": {"Vzz_1e21_V_per_m2": 1.46, "asymmetry": 0.12, "Vzz_axis": "at 84° to its shortest bond (to Ag)", "isotope": "43Ca", "quadrupole_coupling_size_MHz": 1.44, "highest_NQR_line_MHz": 0.307}, "Ca2": {"Vzz_1e21_V_per_m2": 1.39, "asymmetry": 0.1, "Vzz_axis": "at 90° to its shortest bond (to Ag)", "isotope": "43Ca", "quadrupole_coupling_size_MHz": 1.38, "highest_NQR_line_MHz": 0.294}, "Ag": {"Vzz_1e21_V_per_m2": 3.32, "asymmetry": 0.39}}}, "ground_state": {"method": "r²SCAN", "program": "dft", "energy_above_hull_meV_per_atom": 32, "magnetic_order": "none", "kind_of_order_is_decided_in_this_method": false}, "notes_on_the_results": {"notes": ["At Sr1, Sr2 and Ag, a coarser mesh of k-points may change the gradient by up to a quarter, or by 0.04 × 10²¹ V/m² where it is small.", "The remaining notes are on the crystal's structure and ground state.", "The magnetic order is undecided, since the runs disagree on how the lowest states rank."]}, "run_times": {"this_property": ["r²SCAN single point with electric field gradients, 2 runs (9 atoms): 19 s (540 k-points) and 33 s (1,120 k-points) on 16 vCPUs (AMD EPYC)."]}}